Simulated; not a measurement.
{"formula": "LaZrP2", "space_group": "R-3m", "property": "electric field gradients and quadrupole couplings", "method": {"name": "r²SCAN", "program": "dft", "known_error": "In our tests on 74 crystals, 83 quadrupole couplings of various elements lay typically 10% from the measured ones, and within 25% four times in five, though small ones can be far off."}, "notes": ["The gradients are for atoms at rest. Vzz is the tensor's principal value of largest size. A coupling is the size of eQVzz/h, for the isotope's tabulated quadrupole moment Q (Stone, IAEA, INDC(NDS)-0833, 2021)."], "caution": "Some of these results are doubtful; see the notes after them.", "values": {"sites": {"La": {"Vzz_1e21_V_per_m2": -1.27, "asymmetry": 0.0, "Vzz_axis": "along c", "isotope": "139La", "quadrupole_coupling_size_MHz": 6.34, "highest_NQR_line_MHz": 1.36}, "Zr": {"Vzz_1e21_V_per_m2": -1.78, "asymmetry": 0.0, "isotope": "91Zr", "quadrupole_coupling_size_MHz": 7.58, "highest_NQR_line_MHz": 2.27}, "P": {"Vzz_1e21_V_per_m2": -0.29, "asymmetry": 0.0}}}, "structure": {"cell": {"a": 3.953, "c": 19.936}, "sites": [["La", "3a", 0, 0, 0], ["Zr", "3b", 0, 0, 0.5], ["P", "6c", 0, 0, 0.2395]], "relaxed_in": "r²SCAN", "starting_structure": "a calculated one from the Alexandria database"}, "ground_state": {"method": "r²SCAN", "program": "dft", "energy_above_hull_meV_per_atom": 32, "magnetic_order": "none"}, "notes_on_the_results": {"notes": ["At Zr and P, a coarser mesh of k-points may change the gradient by up to a quarter, or by 0.04 × 10²¹ V/m² where it is small."]}, "run_times": {"this_property": ["r²SCAN single point with electric field gradients, 2 runs (4 atoms): 7 s (5,324 k-points) and 9 s (10,976 k-points) on 16 vCPUs (AMD EPYC)."]}}